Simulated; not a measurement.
{"formula": "La2AgF8", "space_group": "C2/m", "property": "effective masses", "method": {"name": "r²SCAN without spin–orbit coupling or phonons, as the bare bands' conductivity masses, averaged over each edge's carriers at 300 K", "program": "The DFT code and BoltzTraP2 26.3.1"}, "notes": ["A carrier's mass is the harmonic mean over directions.", "The distance to the next band is the least at one k-point, among the states within 0.1 eV of the edge.", "The masses are averaged over magnetic domains.", "The moments are held in their order, which a real crystal may have lost at 300 K. Another order, even of nearly the same energy, can halve or double a heavy mass.", "Values are capped at 50 mₑ. A heavier mass is only rough, and the interpolation's noise can make it far too light.", "The remaining notes are on the crystal's structure and ground state.", "r²SCAN can choose the wrong magnetic order, or give one to a crystal that really has none."], "caution": "Some of these results are doubtful; see the notes after them.", "structure": {"cell": {"a": 7.556, "b": 11.326, "c": 4.42, "beta": 105.64}, "sites": [["Ag", "2a", 0, 0, 0], ["La", "4g", 0, 0.3295, 0], ["F", "4h", 0, 0.2596, 0.5], ["F", "4i", 0.3725, 0, 0.7184], ["F", "8j", 0.1872, 0.1393, 0.0702]], "relaxed_in": "r²SCAN", "starting_structure": "a calculated one from the Alexandria database"}, "values": {"electron_mass_mₑ": 12, "electron_masses_by_direction_mₑ": {"along b": 5.6, "along a": 12, "normal to the ab plane": "over 50"}, "electron_density_of_states_mass_mₑ": 14, "effective_density_of_conduction_states_at_300_K_per_cm3": 1.4e+21, "distance_to_the_next_conduction_band_of_its_spin_eV": 4.14, "hole_mass_mₑ": 13, "hole_masses_by_direction_mₑ": {"along b": 6.7, "along a": 14, "normal to the ab plane": "over 50"}, "hole_density_of_states_mass_mₑ": 12, "effective_density_of_valence_states_at_300_K_per_cm3": 1e+21, "distance_to_the_next_valence_band_of_its_spin_eV": 0.87}, "ground_state": {"method": "r²SCAN", "program": "dft", "energy_above_hull_meV_per_atom": 113, "magnetic_order": "antiferromagnetic"}, "notes_on_the_results": {"notes": ["Electrons: 5.64 mₑ along b, 12.5 along a and 1100 normal to the ab plane, with a harmonic mean of 11.6. Their density-of-states mass, with all bands and valleys, is 14.4 mₑ. At the edge's own wavevector, the next band of its spin lies 4.39 eV higher. Among the states within 0.1 eV of the edge, that vertical distance falls to about 4.14 eV.", "Holes: 6.65 mₑ along b, 14.2 along a and 150 normal to the ab plane, with a harmonic mean of 13.2. Their density-of-states mass, with all bands and valleys, is 11.7 mₑ. At the edge's own wavevector, the next band of its spin lies 0.97 eV lower. Among the states within 0.1 eV of the edge, that vertical distance falls to about 0.87 eV.", "The gap of these bands, 1.31 eV, is well under HSE06's, 3.06, so their edges may be other states than the real ones, or have other shapes.", "The magnetic cell is twice as large as the crystal's primitive cell. That folds the bands, so the next band can be the same one, brought from another wavevector.", "The remaining notes are on the crystal's structure and ground state.", "Without a U, the gap in r²SCAN of a compound with moments on an open d shell can be several times too narrow."], "on_the_method": {"known_error": "We have no test on magnets or on bands as narrow as its electrons' and holes', whose masses depend strongly on the functional, and whose real carriers often hop as small polarons."}}, "run_times": {"this_property": ["r²SCAN single point with band energies, 4 runs (22 atoms, 120 k-points, spin-polarised): from 44 s (bands at 82 k-points) to 1.7 min (bands at 320 k-points) on 16 vCPUs (AMD EPYC), summing to 5.3 min.", "BoltzTraP2, band interpolation and Boltzmann transport (22 atoms, 4 bands, 343 irreducible k-points): 3 s on 4 vCPUs (Intel Xeon).", "Together these used 86 vCPU-minutes."]}}